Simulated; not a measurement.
{"formula": "Ca2NiC4", "space_group": "Ibam", "property": "electric field gradients and quadrupole couplings", "method": {"name": "r²SCAN", "program": "our DFT code", "known_error": "In our tests on 74 crystals, 83 quadrupole couplings of various elements lay typically 10% from the measured ones, and within 25% four times in five, though small ones can be far off."}, "notes": ["The gradients are for atoms at rest. Vzz is the tensor's principal value of largest size. A coupling is the size of eQVzz/h, for the isotope's tabulated quadrupole moment Q (Stone, IAEA, INDC(NDS)-0833, 2021). A site's number counts its element's sites in the structure's order.", "The gradient at Ni is less sure than the known error says. In our repeats of gradients over 0.3 × 10²¹ V/m² that passed our other checks, our DFT code's and VASP's sizes differed by over a quarter at 17 of 48 sites of Ni and 12 of 44 of Ir, against 4% of all others.", "The remaining notes are on the crystal's structure and ground state.", "In an intermetallic compound, boride, carbide or silicide of a transition metal, the gap in r²SCAN can be too wide as well as too narrow."], "caution": "Some of these results are doubtful; see the notes after them.", "values": {"sites": {"Ca": {"Vzz_1e21_V_per_m2": -1.62, "asymmetry": 0.82, "Vzz_axis": "along c (towards a neighbouring C)", "isotope": "43Ca", "quadrupole_coupling_size_MHz": 1.6, "highest_NQR_line_MHz": 0.318}, "Ni": {"Vzz_1e21_V_per_m2": 0.72, "asymmetry": 0.98, "isotope": "61Ni", "quadrupole_coupling_size_MHz": 2.82, "highest_NQR_line_MHz": 1.62}, "C1": {"Vzz_1e21_V_per_m2": -4.81, "asymmetry": 0.0}, "C2": {"Vzz_1e21_V_per_m2": -5.4, "asymmetry": 0.11}}}, "structure": {"cell": {"a": 7.422, "b": 10.429, "c": 5.068}, "sites": [["Ca", "8j", 0.1736, 0.3575, 0], ["Ni", "4a", 0, 0, 0.25], ["C", "8j", 0.1684, 0.6293, 0], ["C", "8j", 0.17, 0.0859, 0]], "relaxed_in": "r²SCAN", "starting_structure": "a calculated one from the Alexandria database"}, "ground_state": {"method": "r²SCAN", "program": "our DFT code", "energy_above_hull_meV_per_atom": 111, "magnetic_order": "none"}, "notes_on_the_results": {"notes": ["Where the asymmetry is near 1, Vzz's sign and axis say little."]}, "run_times": {"this_property": ["Our DFT code, r²SCAN single point with electric field gradients (14 atoms, 192 k-points): 21 s on 4 vCPUs (Intel Xeon)."]}}